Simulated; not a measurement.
{"formula": "Sr4Pd3P", "space_group": "Pmm2", "property": "relaxed structure and formation energy", "method": {"name": "r²SCAN", "program": "dft", "known_error": "On alloys and other crystals with few anions or none in our tests, it missed measured formation enthalpies by 0.05 eV per atom and volumes by 1.5% on average. Its competing phases and elements may have used any of our builds. Put on one zero, their energies agreed within 0.13 meV per atom in nine of ten, but about one magnetic run in fifty ended in another state."}, "notes": ["A learned potential took the relaxation's first steps, and DFT finished it. No distortion of lower symmetry was looked for, except any that an order of spins or orbitals brings, so the crystal may be unstable against one.", "The hull is built from a list of measured and predicted phases of these elements, in the same method. Most of those were relaxed by a learned potential and then loosely by DFT, which in a few left the potential's cell as it was.", "In our tests the cohesive energies of 22 transition metals missed by 0.4 eV per atom on average, and a compound carries its elements' errors in proportion.", "The states at the Fermi level are averaged over about 0.1 eV.", "A label such as Sr1 counts that element's sites, in the structure's order.", "The formation energy is relative to fcc Sr (ferromagnetic in r²SCAN, unlike the real metal; the moments lower that metal by about 8 meV per Sr atom), fcc Pd (ferromagnetic in r²SCAN, unlike the real metal; the moments lower that metal by about 10 meV per Pd atom) and black P (measured enthalpies usually start from red P or else from white P, which lies higher).", "Our list of phases has no other structure of this formula, so none was compared."], "values": {"formation_energy_eV_per_atom": -0.771, "energy_above_hull_meV_per_atom": 50, "cohesive_energy_eV_per_atom": 3.63, "band_gap_eV": 0.0, "states_at_fermi_level_per_eV_per_atom": 0.39, "unenhanced_sommerfeld_coefficient_mJ_per_K2_per_mol_of_atoms": 0.93, "density_g_per_cm3": 5.32, "volume_Å3_per_atom": 27.35, "magnetic_order": "none", "dimensions_of_bonding": 3, "is_polar": true, "nearest_neighbours_Å": {"Pd–P": 2.46, "Pd–Pd": 2.77, "Sr–Pd": 2.99, "Sr–P": 3.06}, "neighbours": {"Sr1": "3 Pd (2 at 2.99 and 1 at 3.15 Å), 4 P at 3.29 Å and 6 Sr (2 at 3.84 and 4 at 3.95 Å)", "Sr2": "2 P at 3.06 Å, 5 Pd (1 at 3.24 and 4 at 3.32 Å) and 6 Sr (2 at 3.84 and 4 at 4.03 Å)", "Sr3": "7 Pd (4 at 3.21, 2 at 3.22 and 1 at 3.63 Å) and 6 Sr (2 at 3.81 and 4 at 4.03 Å)", "Sr4": "6 Pd (4 at 3.22 and 2 at 3.24 Å), 1 P at 3.40 Å and 6 Sr (2 at 3.81 and 4 at 3.95 Å)", "Pd1 and Pd2": "2 Pd at 2.77 Å (107° apart) and 7 Sr at 3.15 to 3.24 Å", "Pd3": "2 P at 2.46 Å (130° apart) and 7 Sr (2 at 2.99, 4 at 3.32 and 1 at 3.63 Å)", "P": "2 Pd at 2.46 Å (130° apart) and 7 Sr (2 at 3.06, 4 at 3.29 and 1 at 3.40 Å)"}, "lowest_mixture_of_other_formulas": [{"formula": "SrPd", "space_group": "Cmcm", "share_of_atoms": 0.375, "formation_energy_eV_per_atom": -0.606, "structure_is_from": "the Materials Project"}, {"formula": "Sr3P2", "space_group": "I-42d", "share_of_atoms": 0.312, "formation_energy_eV_per_atom": -1.259, "structure_is_from": "the Materials Project"}, {"formula": "Sr2Pd3", "space_group": "Cmce", "share_of_atoms": 0.312, "formation_energy_eV_per_atom": -0.644, "structure_is_from": "OQMD"}], "energy_above_that_mixture_meV_per_atom": 50}, "structure": {"cell": {"a": 4.396, "b": 4.46, "c": 11.16}, "sites": [["Sr", "1a", 0, 0, 0], ["Sr", "1b", 0, 0.5, 0.2799], ["Sr", "1c", 0.5, 0, 0.5073], ["Sr", "1d", 0.5, 0.5, 0.7842], ["Pd", "1a", 0, 0, 0.7181], ["Pd", "1b", 0, 0.5, 0.5703], ["Pd", "1c", 0.5, 0, 0.1816], ["P", "1d", 0.5, 0.5, 0.0892]], "relaxed_in": "r²SCAN", "before_relaxation": {"source": "a calculated one from the Alexandria database", "space_group": "Pmm2", "cell": {"a": 4.416, "b": 4.475, "c": 11.232}, "sites": [["Sr", "1a", 0, 0, 0], ["Sr", "1b", 0, 0.5, 0.2789], ["Sr", "1c", 0.5, 0, 0.5053], ["Sr", "1d", 0.5, 0.5, 0.7838], ["Pd", "1a", 0, 0, 0.7187], ["Pd", "1b", 0, 0.5, 0.5676], ["Pd", "1c", 0.5, 0, 0.1834], ["P", "1d", 0.5, 0.5, 0.0889]]}}, "notes_on_the_results": {"notes": ["Through its 4 P, Sr1 shares edges with 6 Sr, and corners with 12 Sr (Sr–P–Sr 72 to 145°). Through its 2 P, Sr2 shares edges with 2 Sr, and corners with 8 Sr (Sr–P–Sr 92 to 134°). Through its 1 P, Sr4 shares corners with 6 Sr (Sr–P–Sr 72 to 134°). That count leaves out Pd.", "The relaxed crystal is itself among the listed phases, one from Alexandria.", "No lower state came from starting with parallel spins. The relaxation ended with a net 0.24 μB in its cell of 8 atoms, which counts as only a trace, so the final run had no spin."]}, "run_times": {"relaxation_and_ground_state": ["The learned potential PET-MAD, first guess at the structure, which DFT may not use (8 atoms): 13 s on 4 vCPUs (AMD EPYC).", "r²SCAN single point, 5 runs (8 atoms): from 17 s (168 k-points, light settings) to 35 s (48 k-points, spin-polarised) on 4 vCPUs (Intel Xeon), summing to 2.1 min.", "r²SCAN relaxation (8 atoms, 196 k-points, spin-polarised, 5 steps): 93 s on 4 vCPUs (Intel Xeon 6975P-C).", "r²SCAN single point with band energies (8 atoms, 196 k-points, bands at 197 k-points): 26 s on 4 vCPUs (AMD EPYC 9R45).", "Together these used 17 vCPU-minutes."]}}